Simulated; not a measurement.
{"formula": "K2Mn(SeO3)2", "space_group": "R-3m", "property": "orbital make-up of the electronic states", "method": {"name": "r²SCAN+U (U = 1.7 eV on Mn), with Löwdin's projections of the states", "program": "our DFT code", "known_error": "In our tests on eleven compounds of Cr to Ni, VASP's U, which acts on other orbitals than our DFT code's, gave the d states 1 to 9 points more of the valence edge, in one made the lowest empty state another band's, and moved the d states' centre up by up to 0.4 eV and the anion's p down by up to 0.6 in the five where those were compared, while another choice of orbitals often changes a share by 10 to 60% of itself."}, "notes": ["Our DFT code projects the states on free atoms' orbitals, made orthogonal by Löwdin's method, and our own script averages over energy, so counts and shares are approximate.", "A shell's centre is the mean energy of the middle 80% of its filled states, over all its element's atoms, and its marks are the means around their 10% and 90% points. Its count includes its share of the bonds, so a formally empty shell has one too.", "What a shell has below the lowest energy that is counted, as in the 2s bands of N, O and F, is left out, so its count can be short.", "Energies are from the valence-band top, and states are counted down to −12 eV, or −17 for K 3p. A shell may have gaps between its marks, so its centre is a mean and needn't be a level. Weight in a distant band can pull a mark far out, and the centre too.", "The U lowers the filled states of the shell that it acts on and raises the empty ones, so these figures depend on its size.", "The shares of the highest filled and the lowest empty state are means over any states that are degenerate with them. Those within 0.3 eV can differ, since a flatter band nearby can outweigh that state.", "The rest of the states lies in shells that aren't named, such as most elements' outer s, or in no orbital, as between the atoms. Most metals' empty p shells aren't projected on, so their neighbours' counts and shares take in part of that weight.", "These states are calculated without spin–orbit coupling, which would split Se 4p.", "The remaining notes are on the crystal's structure and ground state.", "In our tests on oxides of divalent Mn or Ni, the gap in r²SCAN with a U was mostly too narrow, by up to 1.8 eV.", "r²SCAN+U can choose the wrong magnetic order, or give one to a crystal that really has none."], "structure": {"cell": {"a": 5.619, "c": 18.651}, "sites": [["K", "6c", 0, 0, 0.1951], ["Mn", "3a", 0, 0, 0], ["Se", "6c", 0, 0, 0.3721], ["O", "18h", 0.1588, 0.8412, 0.59]], "relaxed_in": "r²SCAN+U (U = 1.7 eV on Mn)", "starting_structure": "a measured one from the Crystallography Open Database"}, "values": {"filled_shells": {"K 3p": {"electrons_per_atom": 6.0, "centre_eV": -12.93, "lower_mark_eV": -13.1, "upper_mark_eV": -12.6}, "Mn 3d": {"electrons_per_atom": 5.2, "centre_eV": -2.32, "lower_mark_eV": -4.5, "upper_mark_eV": -0.3}, "Se 4p": {"electrons_per_atom": 2.1, "centre_eV": -5.76, "lower_mark_eV": -7.0, "upper_mark_eV": -1.9}, "O 2p": {"electrons_per_atom": 5.0, "centre_eV": -3.54, "lower_mark_eV": -6.6, "upper_mark_eV": -1.5}}, "shares_within_0.3_eV_of_the_valence_band_top_percent": {"Mn 3d": 50, "O 2p": 46, "the rest": 4}, "shares_within_0.3_eV_of_the_conduction_band_bottom_percent": {"Se 4p": 47, "O 2p": 29, "Mn 3d": 1, "the rest": 23}, "shares_of_the_highest_filled_state_percent": {"Mn 3d": 49, "O 2p": 49, "the rest": 2}, "shares_of_the_lowest_empty_state_percent": {"Se 4p": 45, "O 2p": 31, "the rest": 24}}, "ground_state": {"method": "r²SCAN+U", "program": "our DFT code", "energy_above_hull_meV_per_atom": 0, "magnetic_order": "antiferromagnetic"}, "notes_on_the_results": {"notes": ["The highest energy at which K 3p holds most of the states is −12.64 eV, and the next band begins 0.95 eV above that."]}, "run_times": {"this_property": ["Our DFT code, r²SCAN+U single point with density of states (22 atoms, 60 k-points, 630-point k-mesh for the density of states, spin-polarised): 1.9 min on 16 vCPUs (AMD EPYC)."]}}